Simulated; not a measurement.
{"formula": "Mg6FeO8", "space_group": "Fm-3m", "property": "phonon spectrum", "method": {"name": "harmonic phonons by finite displacements in r²SCAN+U", "program": "The DFT code for the forces and phonopy 4.13 for the interpolation, with our own scripts for the force constants and sums", "known_error": "In our tests of r²SCAN on magnetic insulators, mostly with a U, the highest optical frequency at Γ, without any longitudinal shift, was typically 1% from the measured one and at worst 35% (17 crystals), and the entropy, which lacks the spins' part, up to 22% too low (4)."}, "notes": ["The force constants are from frozen waves at 6 distinct wavevectors, on a superlattice that is at least 11 Å across.", "Its magnetic state has less symmetry than its space group, as has any distortion that comes with it, which can split modes, and where it makes two kinds of one named point, the softer is listed.", "The LO–TO splitting is from Born charges and ε∞ found by perturbation theory with PBEsol+U, on the crystal as relaxed in PBEsol+U, with a U of 3.5 eV on Fe, so the longitudinal modes and the highest frequency are less sure than the rest.", "The optical frequencies at Γ are without the shift of the longitudinal modes.", "The sums over the modes are given whether or not the crystal survives to each temperature, and leave out anharmonicity, thermal expansion and the spins' part.", "An instability between the calculated wavevectors could be missed, as could a weak one to a uniform strain.", "The Debye temperature is that of a Debye spectrum with the same mean frequency, and can lie far from the usual one, which rests on the sound waves.", "The dispersion's lines are in the reciprocal axes of the conventional cell, and run from Γ up to the wave that doubles the primitive cell. A point with * is interpolated, which is least sure for the lowest branches, and can make a real mode imaginary. At ζ = 0 the longitudinal modes have their shift for that direction. The moments make some equivalent directions unlike. Each line is only one of those, and its indices don't say which.", "The remaining notes are on the crystal's structure and ground state.", "In our tests on oxides, the gap in r²SCAN with a U missed measured ones by 0.5 eV on average, and was about as often too wide as too narrow.", "r²SCAN+U can choose the wrong magnetic order, or give one to a crystal that really has none."], "caution": "Some of these results are doubtful; see the notes after them.", "structure": {"cell": {"a": 8.35}, "sites": [["Mg", "24d", 0, 0.25, 0.25], ["Fe", "4a", 0, 0, 0], ["O", "8c", 0.25, 0.25, 0.25], ["O", "24e", 0.2282, 0, 0]], "relaxed_in": "r²SCAN+U (U = 2.5 eV on Fe)", "starting_structure": "a calculated one, made by putting other elements into a structure from the Materials Project or the Crystallography Open Database and relaxing it with the learned potential PET-OMat"}, "values": {"has_imaginary_modes": false, "highest_frequency_cm-1": 693, "optical_frequencies_at_gamma_cm-1": [221, 223, 226, 271, 271, 276, 293, 298, 299, 301, 303, 333, 374, 374, 377, 377, 377, 378, 385, 389, 390, 429, 431, 435, 443, 452, 452, 478, 479, 480, 487, 555, 557, 562, 566, 584, 585, 586, 591, 592, 593, 604], "highest_longitudinal_frequency_at_gamma_cm-1": 692, "frequencies_at_zone_boundary_cm-1": {"L": [145, 146, 185, 212, 215, 250, 252, 252, 265, 300, 313, 318, 323, 344, 349, 357, 361, 395, 398, 401, 404, 406, 422, 427, 433, 445, 445, 451, 464, 464, 471, 485, 487, 495, 501, 518, 526, 560, 570, 571, 575, 576, 595, 662, 692], "X": [184, 184, 185, 197, 199, 263, 271, 277, 279, 290, 304, 305, 332, 332, 373, 377, 380, 382, 383, 386, 389, 402, 416, 420, 422, 432, 445, 470, 474, 477, 478, 478, 493, 494, 499, 525, 525, 535, 536, 600, 605, 611, 617, 625, 630]}, "dispersion_cm-1": {"(ζ, 0, 0)": {"ζ = 0": [0, 0, 0, 221, 223, 226, 271, 275, 276, 293, 298, 299, 301, 303, 333, 373, 376, 377, 377, 378, 384, 385, 389, 390, 431, 431, 443, 445, 452, 478, 479, 480, 487, 553, 555, 560, 563, 566, 584, 585, 586, 591, 592, 604, 692], "ζ = 1/2*": [113, 114, 163, 225, 226, 228, 265, 267, 267, 291, 308, 312, 313, 316, 344, 361, 364, 379, 390, 393, 406, 408, 421, 422, 426, 431, 444, 452, 460, 477, 478, 484, 491, 499, 529, 537, 546, 549, 550, 564, 606, 610, 614, 621, 675], "ζ = 1": [185, 186, 199, 199, 219, 253, 262, 281, 285, 287, 304, 309, 336, 345, 370, 373, 378, 382, 382, 384, 388, 401, 413, 417, 422, 438, 460, 467, 475, 482, 484, 493, 500, 502, 513, 514, 524, 531, 544, 591, 593, 608, 609, 630, 637]}, "(ζ, ζ, 0)": {"ζ = 0": [0, 0, 0, 221, 223, 226, 271, 274, 276, 293, 298, 299, 301, 303, 333, 373, 377, 377, 377, 378, 384, 385, 389, 390, 431, 435, 441, 443, 452, 478, 479, 480, 487, 555, 555, 557, 563, 566, 584, 585, 586, 591, 593, 604, 692], "ζ = 1/2*": [134, 165, 208, 209, 214, 238, 251, 262, 283, 283, 298, 306, 316, 344, 347, 364, 390, 394, 399, 400, 402, 403, 414, 419, 433, 437, 449, 456, 465, 466, 475, 481, 483, 484, 530, 530, 532, 542, 553, 563, 576, 589, 632, 635, 684], "ζ = 1": [184, 184, 185, 197, 199, 263, 271, 277, 279, 290, 304, 305, 332, 332, 373, 377, 380, 382, 383, 386, 389, 402, 416, 420, 422, 432, 445, 470, 474, 477, 478, 478, 493, 494, 499, 525, 525, 535, 536, 600, 605, 611, 617, 625, 630]}, "(ζ, ζ, ζ)": {"ζ = 0": [0, 0, 0, 221, 223, 226, 271, 272, 280, 293, 298, 299, 301, 303, 333, 373, 377, 377, 377, 377, 384, 385, 389, 390, 430, 435, 438, 447, 452, 478, 479, 480, 487, 552, 555, 557, 562, 566, 584, 586, 588, 591, 593, 604, 692], "ζ = 1/4*": [85, 90, 153, 217, 221, 229, 257, 261, 284, 295, 299, 301, 309, 318, 336, 370, 386, 386, 387, 392, 402, 403, 407, 415, 420, 427, 440, 447, 450, 473, 482, 485, 492, 504, 531, 548, 556, 558, 558, 562, 591, 593, 602, 637, 693], "ζ = 1/2": [145, 146, 185, 212, 215, 250, 252, 252, 265, 300, 313, 318, 323, 344, 349, 357, 361, 395, 398, 401, 404, 406, 422, 427, 433, 445, 445, 451, 464, 464, 471, 485, 487, 495, 501, 518, 526, 560, 570, 571, 575, 576, 595, 662, 692]}}, "density_of_states": {"bin_width_cm-1": 40, "percent_of_modes": [0, 0, 1, 2, 3, 8, 6, 9, 6, 10, 14, 12, 8, 9, 6, 5, 2, 1]}, "mean_frequency_cm-1": 410, "mean_frequency_by_element_cm-1": {"Mg": 345, "Fe": 368, "O": 463}, "debye_temperature_of_the_mean_frequency_K": 786, "widest_gap_cm-1": 0, "zero_point_energy_meV_per_atom": 76.2, "vibrational_free_energy_meV_per_atom": {"50 K": 76, "100 K": 76, "200 K": 71, "298 K": 61, "600 K": -6, "1000 K": -149}, "vibrational_entropy_J_per_K_mol_atoms": {"50 K": 0.2, "100 K": 1.5, "200 K": 7.2, "298 K": 13.5, "600 K": 28.1, "1000 K": 40.1}, "isochoric_heat_capacity_J_per_K_mol_atoms": {"50 K": 0.6, "100 K": 4.1, "200 K": 13.0, "298 K": 18.0, "600 K": 22.9, "1000 K": 24.2}, "isochoric_specific_heat_at_298_K_J_per_g_K": 0.82, "mean_on_site_force_constant_N_per_m": {"Mg": 188, "Fe": 545, "O": 215}, "rms_displacement_along_one_axis_at_298_K_Å": {"Mg": 0.066, "Fe": 0.049, "O": 0.064}, "rms_displacement_along_one_axis_at_0_K_Å": {"Mg": 0.048, "Fe": 0.033, "O": 0.05}}, "ground_state": {"method": "r²SCAN+U", "program": "dft", "energy_above_hull_meV_per_atom": 19, "magnetic_order": "antiferromagnetic"}, "notes_on_the_results": {"notes": ["The zone's boundary is listed only where a wave doubles the cell. The softest mode there has 40% of its kinetic energy on Mg, 35% on O and 25% on Fe, and moves the atoms mostly across the wavevector. Mg moves furthest.", "The spectrum has no gap wider than 6 cm⁻¹.", "The forces are those of its calculated antiferromagnetic order at 0 K.", "Its d or f orbitals are ordered, and how its modes split depends on which of their states the search found."]}, "run_times": {"this_property": ["r²SCAN+U single point, 131 runs (spin-polarised): from 21 s (30 atoms, 96 k-points) to 2.6 min (60 atoms, 48 k-points) on 16 vCPUs (AMD EPYC), summing to 2.9 h.", "PBEsol+U single point, 2 runs (30 atoms, 32 k-points, spin-polarised): 14 to 24 s each on 4 vCPUs (AMD EPYC).", "PBEsol+U search for the lowest filling of the orbitals (30 atoms, 8 k-points, spin-polarised, light settings): 1.7 min on 4 vCPUs (AMD EPYC).", "PBEsol+U relaxation, 2 runs (30 atoms, spin-polarised): 16 s (32 k-points, 6 steps) and 20 s (150 k-points, 2 steps) on 16 vCPUs (AMD EPYC).", "PBEsol+U single point with band energies, 2 runs (30 atoms, 150 k-points, spin-polarised): 24 s (bands at 5 k-points) and 31 s (bands at 79 k-points) on 16 vCPUs (AMD EPYC).", "PBEsol+U DFPT permittivity and Born charges with their ground state (30 atoms, 72 k-points, further k-points of its own for the field's response, spin-polarised): 2.3 min on 16 vCPUs (AMD EPYC).", "phonopy, phonon spectrum and thermal properties from given force constants (15 atoms): 8 s on 4 vCPUs (AMD EPYC).", "phonopy, phonon density of states from given force constants (15 atoms): 5 s on 4 vCPUs (AMD EPYC).", "phonopy, phonon dispersion from given force constants (15 atoms): 2 s on 4 vCPUs (AMD EPYC).", "Together these used 47 vCPU-hours."]}}